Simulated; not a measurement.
{"material": "amorphous Zn₇₄In₂₆ oxide", "nominal_atomic_percent": {"In": 12.21, "O": 53.05, "Zn": 34.74}, "how_its_cells_were_made": "The learned potential PET-MAD-S 1.6 cooled 6 melts of about 98 atoms (starting temperature 2800 to 3400 K) at 62 to 75 K/ps, with its pressure corrected to DFT's, to 45% of their starting temperature, and then to 300 K in a few ps. VASP, in r²SCAN+rVV10 without spin, then relaxed each glass's atoms and volume at 0 K. Springs kept the hot anions from pairing. So fast a quench leaves more disorder than a real glass has, and the composition may really crystallise or unmix.", "cell": "Number 2 of 6. One cell's values scatter about the glass's.", "atoms_in_the_cell": {"In": 12, "O": 52, "Zn": 34}, "structure": {"method": "A learned potential's quench, last relaxed in r²SCAN+rVV10 by our DFT code.", "cubic_cell_side_angstrom": 10.768, "positions_angstrom": {"In": [[0.84, 10.64, 8.62], [0.65, 6.31, 3.87], [5.29, 8.6, 10.67], [2.8, 2.81, 0.12], [5.58, 3.56, 8.88], [3.64, 7.52, 5.02], [5.49, 4.32, 5.59], [6.5, 9.83, 4.96], [9.65, 1.27, 3.26], [4.11, 9.7, 8.01], [2.34, 5.53, 7.34], [8.19, 6.48, 0.84]], "O": [[0.47, 2.12, 2.2], [9.03, 1.94, 10.45], [6.48, 3.3, 0.16], [0.87, 6.31, 8.71], [0.76, 8.95, 9.95], [1.53, 6.7, 5.71], [10.75, 7.74, 2.59], [8.41, 8.92, 5.15], [5.66, 0.64, 3.66], [4.98, 8.85, 1.99], [6.61, 10.43, 0.33], [6.68, 5.68, 2.4], [9.64, 3.86, 7.64], [1.45, 1.05, 10.27], [2.91, 8.0, 7.68], [10.31, 2.62, 4.94], [7.93, 8.19, 2.2], [8.8, 8.14, 10.27], [9.47, 5.81, 4.79], [3.41, 7.4, 0.15], [10.62, 9.2, 7.3], [10.2, 1.05, 7.57], [2.92, 6.75, 3.24], [9.31, 4.89, 1.92], [7.73, 0.76, 5.56], [7.39, 3.81, 4.9], [2.51, 1.3, 4.28], [4.2, 5.85, 6.13], [5.12, 10.56, 6.42], [2.01, 9.7, 1.92], [3.96, 10.02, 9.99], [8.69, 6.99, 7.74], [1.08, 3.95, 10.74], [1.43, 4.48, 3.26], [3.89, 4.4, 1.08], [8.03, 2.26, 2.47], [4.93, 2.68, 6.7], [2.54, 0.37, 7.45], [7.01, 1.93, 8.54], [5.7, 8.3, 8.37], [5.65, 7.97, 4.69], [10.46, 10.44, 4.31], [8.86, 5.06, 10.1], [1.93, 3.54, 6.89], [3.87, 1.39, 1.44], [6.28, 6.73, 10.52], [3.99, 5.24, 8.8], [4.74, 3.72, 3.63], [2.56, 9.32, 5.05], [3.99, 2.34, 9.32], [9.81, 10.44, 1.55], [6.47, 4.99, 7.57]], "Zn": [[10.21, 7.84, 8.79], [0.27, 4.04, 1.69], [8.27, 9.58, 0.79], [2.16, 7.62, 9.52], [1.37, 8.51, 6.45], [9.39, 8.85, 3.41], [10.6, 1.23, 0.53], [8.81, 7.24, 5.9], [8.94, 2.21, 8.53], [5.73, 4.05, 1.8], [10.71, 4.8, 9.49], [8.15, 4.97, 3.47], [2.78, 10.76, 0.51], [9.52, 10.49, 6.1], [1.27, 2.74, 4.05], [8.42, 3.5, 0.73], [4.41, 5.78, 10.63], [0.33, 2.57, 6.79], [8.25, 5.15, 8.27], [5.15, 6.52, 7.82], [3.38, 0.28, 5.62], [7.41, 7.76, 8.98], [9.2, 4.04, 5.72], [3.19, 2.27, 7.59], [0.35, 8.97, 1.1], [6.19, 7.54, 2.87], [6.35, 1.33, 6.85], [3.12, 8.13, 1.94], [7.02, 1.41, 10.47], [7.02, 2.02, 4.09], [5.38, 0.04, 1.83], [1.54, 10.34, 3.66], [4.06, 1.91, 3.3], [3.31, 4.91, 2.86]]}}, "density": {"method": "The volume that VASP's r²SCAN+rVV10 gave after the learned potential's quench.", "known_error": "It was 4% from the measured density (root mean square) in 45 oxide glasses and dense films.", "g_per_cm3": 5.89}, "thermal_conductivity": {"method": "Calculated by the harmonic theory of Allen and Feldman, in r²SCAN+rVV10 without spin, by our plane-wave PAW DFT code. That relaxed the cell's atoms again at its volume, to 0.003 eV/Å, and found its force constants by perturbation theory, at 500 eV and Γ. They were interpolated to 4×4×4 wavevectors, with the long-ranged forces of the Born charges. A mode's diffusivity sums its couplings to the others by the heat flux, and we gave that sum's delta function a Gaussian's standard deviation of 0.94 meV, which is four spacings of the lower half of the modes. The modes have Bose–Einstein statistics, and the structure is frozen at every temperature. Anharmonicity, the long free paths of sound waves, any electrons' heat and a film's interfaces are left out.", "known_error": "It usually reads low, and it failed its check on films. For about 55 bulk oxide glasses at room temperature, it gave a median 0.8 of the measured value, and 0.65 to 1.1 for eight in ten. About a quarter of those were measured as diffusivities, which we multiplied by our own heat capacities. For 19 oxide and nitride films the median was 0.8 too, but that range was 0.5 to 1.6, and it predicted the changes between one laboratory's films no better than assuming none. In–Zn and In–Ga–Zn oxides read 0.45 to 0.75, and no oxide of Hf or Zr could be checked. Other temperatures are nearly unchecked, and the cold values can be much lower still, as Si₃N₄'s was at 100 K.", "at_300_k_w_per_m_k": 0.763, "along_x_y_and_z_at_300_k_w_per_m_k": [0.768, 0.763, 0.756], "by_temperature_w_per_m_k": {"100 K": 0.464, "150 K": 0.589, "200 K": 0.671, "250 K": 0.726, "300 K": 0.763, "400 K": 0.806, "500 K": 0.83, "600 K": 0.843}}, "dielectric_response": {"method": "Perturbation theory in r²SCAN+rVV10 by our DFT code, on a shifted 2×2×2 mesh, with the ions' part from the harmonic modes at Γ. One soft mode can dominate that part in a cell.", "known_error": "These weren't themselves checked against measurements. In 356 oxide cells both constants were a median 2% above those of a method in VASP, whose static constant erred by about 25% against measured oxides. That one was 1.6 to 1.8 times too high for five of nine films with much La or Zr, and only 0.4 to 0.6 of the four highest measured constants, those of Nb₂O₅, SrTa₂O₆, LaLuO₃ and a bismuth borate.", "electronic_dielectric_constant": 4.41, "static_dielectric_constant": 13.0, "mean_born_charges_e": {"In": 3.16, "O": -2.09, "Zn": 2.09}}, "run_times": ["r²SCAN+rVV10 relaxation, perturbation theory with a field and Allen–Feldman sums in our DFT code (98 atoms): 686 s on 16 vCPUs (AMD EPYC)."]}